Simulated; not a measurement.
{"formula": "Mg5Rh6P", "space_group": "Immm", "property": "plasma frequency and Fermi velocity", "method": {"name": "r²SCAN", "program": "The DFT code and BoltzTraP2 26.3.1", "known_error": "In our tests on 28 metals, its plasma frequencies missed the measured ones by 13% in the median and were mostly too high, most of all in the magnets Fe and FeSn, at 1.7 and 2.6 times the measured."}, "notes": ["BoltzTraP2 interpolated the bands from 1331 irreducible k-points. The sums over the Fermi surface are at 300 K, without spin–orbit coupling. The plasma frequency is Drude's, unscreened. All electrons are taken to have one mean free path λ, which isn't calculated. Correlations that make electrons heavier are left out."], "structure": {"cell": {"a": 4.312, "b": 6.147, "c": 12.834}, "sites": [["Mg", "2a", 0, 0, 0], ["Mg", "4i", 0, 0, 0.3203], ["Mg", "4j", 0.5, 0, 0.1637], ["Rh", "4h", 0, 0.2232, 0.5], ["Rh", "8l", 0, 0.2659, 0.1552], ["P", "2d", 0.5, 0, 0.5]], "relaxed_in": "r²SCAN", "starting_structure": "a calculated one from the Alexandria database"}, "values": {"plasma_frequency_eV": 4.46, "rms_fermi_velocity_1e5_m_per_s": 5.97, "resistivity_times_mean_free_path_1e-16_ohm_m2": 15.4, "lowest_plasma_frequency_eV": 3.88, "highest_plasma_frequency_eV": 4.77, "resistivity_times_mean_free_path_along_best_axis_1e-16_ohm_m2": 13.2, "resistivity_times_mean_free_path_along_worst_axis_1e-16_ohm_m2": 19.6}, "ground_state": {"method": "r²SCAN", "program": "dft", "energy_above_hull_meV_per_atom": 0, "magnetic_order": "none"}, "notes_on_the_results": {"notes": ["The plasma frequency is 4.77 eV along b, 4.67 along a and 3.88 along c, with a root mean square of 4.46. On their own k-mesh, these sums have 0.30 states per eV and atom at the Fermi level.", "The resistivity times λ is 13.2 × 10⁻¹⁶ Ω m² along b, 14.6 along a and 19.6 along c, with a harmonic mean of 15.4."]}, "run_times": {"this_property": ["r²SCAN single point with band energies, 8 runs (12 atoms, 243 k-points): from 8 s (bands at 77 k-points) to 18 s (bands at 666 k-points) on 16 vCPUs (AMD EPYC), summing to 2.0 min.", "BoltzTraP2, band interpolation and Boltzmann transport, 4 runs (12 atoms, 6 bands): from 6 s (77 irreducible k-points) to 18 s (1,331 irreducible k-points) on 4 vCPUs (AMD EPYC), summing to 43 s.", "Together these used 35 vCPU-minutes."]}}